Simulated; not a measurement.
{"title": "Diffusion of Al through Ta₂C, by Ta vacancies", "series": ["Al in conducting carbides, on a metal's site", "Guests in Ta₂C, on the Ta site"], "method": "Plane-wave PAW DFT in our DFT code, in a neutral periodic cell of the ideal crystal, of fixed size, at 0 K, with no zero-point energy or spin–orbit coupling. The learned potentials PET-MAD-S 1.6 and PET-OMat-S 1.0 proposed starting structures, and give none of the values. r²SCAN relaxed them with quicker settings: a 2×2×2 k-mesh, a smearing of 0.2 eV, coarser grids, larger cores for a host's late metals, and plane waves that fade out around 390 eV. r²SCAN's energies are single points at those structures, on a 6×6×6 mesh (interpolated from a coarser one) with that cutoff at 390 eV and a search for lower electronic and magnetic states, and are extrapolated from a smearing of 0.1 eV to none. PBEsol, RPBE and optB86b-vdW gave single points on the coarse mesh, with spin only where r²SCAN has moments and with those structures stretched to each one's own lattice, and take r²SCAN's correction for the mesh. HSE06 did likewise at r²SCAN's lattice, for r²SCAN's lowest form and highest saddle alone, though a hybrid on so coarse a mesh is unreliable in a conductor. Tantalum has 13 valence electrons.", "search": "As the barrier was high, each potential led a search of its own. In the one that is kept, the potential found 18 forms and tried 92 paths between them. Over both, r²SCAN made 31 relaxations, screened the saddles that could matter by single points, and made 12 climbing-image elastic bands, from bent starts. No saddle's vibrations were calculated. The search allows one vacancy, within 5.5 Å of the guest, and at most one host atom on a wrong site, so it leaves out clusters of vacancies. This is diffusion through the perfect lattice, while in a real film grain boundaries are often much faster.", "definitions": "The migration barrier is the highest saddle of the lowest path found on which the guest can travel without end, over the defect's lowest form. The pair has to travel as a whole, so the vacancy must also get round the guest, or leave it and come back. A binding energy is positive where the two attract. The activation energies are the highest saddle over the lone guest on its site, with and without the cost of making the vacancy, and hold at low temperature while few guests are paired. But where a vacancy costs less than the binding energy, most guests on these sites are paired in equilibrium, so the one with equilibrium vacancies counts from the pair, and equals the migration barrier. Clusters aren't allowed for. A guest that prefers another sort of site has to pay that difference too. A removed host atom goes to a reservoir at either of two limits. Each is where the host meets that pure element (body-centred cubic Ta; diamond) or, if that comes first, where the other element's vacancies cost nothing. Each method has its own limits, which are named as in r²SCAN. These are outer bounds, which ignore antisites, the host's other compounds and any that the guest would form. A relaxation volume is by how much the defect would swell the crystal at a fixed shape (which the bulk modulus also assumes), and directions are on the conventional cell's three axes.", "known_errors": "Against measurements, the main method's activation energies with equilibrium vacancies, taken at a pure element's chemical potential or midway between the two and not at these records' narrower limits, were 51% off on average (2.25 eV, and at worst 101% too high, for Mo in MoSi₂) for 10 cases in TiC, ZrC, NbC, NiAl, MoSi₂, TiSi₂, CoSi₂ and TiN, and 9 were too high. That misses our mark for the values. The other functionals erred alike. The cell's size and the search's limits explain a part. The rest, which wasn't tested, is probably that real samples are off stoichiometry, and diffuse by clusters of defects or along boundaries. So diffusion in a real film may be many decades faster. The barrier wasn't checked apart from the other terms. In tests, a final mesh 1.6 times as dense moved 9 barriers by 0.01 eV on average (0.4% of their size, and 0.03 eV at most), and 21 vacancies' formation energies by 0.03 eV on average (1.4% of their size, and 0.13 eV at most). Cells of twice the size moved 14 barriers by 0.09 eV on average (3.0% of their size, and 0.39 eV at most), and 12 vacancies' formation energies by 0.07 eV on average (2.3% of their size, and 0.29 eV at most). VASP in our DFT code's place moved 7 barriers by 0.01 eV on average (0.3% of their size, and 0.02 eV at most), and 4 vacancies' formation energies by 0.01 eV on average (0.3% of their size, and 0.02 eV at most). The search can miss a lower path or form. Of 53 routes that a test searched again, twice as hard and with other potentials, 4 ended with a saddle or a resting form over 0.1 eV lower, and 2 with one that much higher, by up to 23% of the barrier. Binding energies are less sure in proportion. The denser mesh moved 7 of them by 0.03 eV on average (9% of their size, and 0.06 eV at most), and the larger cells moved 10 by 0.04 eV (10%, and 0.14 eV at most).", "host": {"name": "Ta₂C", "structure": "anti-CdI₂ type", "space_group": "P-3m1 (164)", "r²SCAN lattice constants, Å": [3.11, 3.11, 4.942], "r²SCAN bulk modulus, GPa": 270, "supercell": "108 sites, at least 11.85 Å from their images", "formation energy, eV per atom": {"r²SCAN": -0.73, "PBEsol": -0.67, "RPBE": -0.66, "optB86b-vdW": -0.66}, "r²SCAN mean Bader charges, e": {"Ta": 1.0, "C": -2.01}, "r²SCAN chemical potentials, in eV from the pure elements'": {"Ta-rich": {"Ta": 0.0, "C": -2.19}, "C-rich": {"Ta": -1.1, "C": 0.0}}}, "values": {"migration barrier, eV": {"r²SCAN": 3.41, "PBEsol": 3.46, "RPBE": 3.33, "optB86b-vdW": 3.29, "HSE06": 3.68}, "vacancy's formation energy, eV": {"against pure Ta": {"r²SCAN": 5.46, "PBEsol": 5.68, "RPBE": 5.16, "optB86b-vdW": 5.49}, "Ta-rich": {"r²SCAN": 5.46, "PBEsol": 5.68, "RPBE": 5.16, "optB86b-vdW": 5.49}, "C-rich": {"r²SCAN": 4.36, "PBEsol": 4.68, "RPBE": 4.17, "optB86b-vdW": 4.5}}, "activation energy with equilibrium vacancies, eV": {"Ta-rich": {"r²SCAN": 8.36, "PBEsol": 8.52, "RPBE": 7.91, "optB86b-vdW": 8.2}, "C-rich": {"r²SCAN": 7.26, "PBEsol": 7.52, "RPBE": 6.92, "optB86b-vdW": 7.2}}, "binding energy of the lowest pair, eV": {"r²SCAN": 0.51, "PBEsol": 0.62, "RPBE": 0.57, "optB86b-vdW": 0.58}, "activation energy at a fixed concentration of vacancies, eV": {"r²SCAN": 2.9, "PBEsol": 2.84, "RPBE": 2.75, "optB86b-vdW": 2.71}, "r²SCAN binding energy of a pair 5.39 Å apart, partly with the quicker settings, eV": 0.0, "the path's highest hop that moves the guest": {"in which": "the guest moves 3.15 Å", "its top over the lowest pair, eV": {"r²SCAN": 1.7, "PBEsol": 1.83, "RPBE": 1.65, "optB86b-vdW": 1.7}}, "directions": "That barrier is for travel within the (0 0 1) plane or any equivalent. A vacancy that goes further than 5.5 Å from the guest wasn't tried, and might open more directions at that barrier.", "migration barrier in all three dimensions (an upper bound), eV": {"r²SCAN": 4.88, "PBEsol": 4.84, "RPBE": 4.66, "optB86b-vdW": 4.7}, "agreement": "r²SCAN, PBEsol, RPBE and optB86b-vdW put the migration barrier from 3.29 to 3.46 eV, a spread of 5% of r²SCAN's value."}, "rates": {"about": "Each is log₁₀ of a rate in s⁻¹, as ν exp(−E/kT) with that functional's energy. ν is 3.1 THz, the frequency in a sine-shaped well of the limiting hop's r²SCAN height, length and mass. That leaves out the entropy and the number of equivalent hops, which can add two or more decades, and an error of 0.1 eV is 0.75 decades at 400 °C.", "one pair's passages over the highest saddle": {"100 °C": {"r²SCAN": -33.5, "PBEsol": -34.2, "RPBE": -32.4, "optB86b-vdW": -31.9}, "400 °C": {"r²SCAN": -13.0, "PBEsol": -13.4, "RPBE": -12.4, "optB86b-vdW": -12.1}, "800 °C": {"r²SCAN": -3.5, "PBEsol": -3.7, "RPBE": -3.1, "optB86b-vdW": -2.9}}}, "the lowest form, in r²SCAN": {"form": "The guest is on a site of Ta, 0.09 Å from its centre. Empty site: Ta (3.1 Å from the guest).", "guest's nearest atoms' distances, Å": {"C": [2.17, 2.24, 2.25]}, "guest's moment, μB": 0.0, "relaxation volume, Å³": -4.1, "atoms around the guest (x y z from it, Å)": "C -1.50 -0.87 1.30; C 0.08 1.84 1.28; C 1.63 -0.86 1.28; Ta -1.46 0.99 -2.42; Ta 0.13 -1.75 -2.42; Ta -3.01 0.04 0.04; Ta -1.47 -2.62 0.04; Ta -1.45 2.70 0.03; Ta 1.61 -2.61 0.03; Ta -1.47 0.93 2.53; Ta 0.08 -1.74 2.53; Ta 1.61 0.93 2.52; Ta 1.60 2.75 0.04; Ta 3.19 0.00 0.04"}, "the highest saddle, in r²SCAN": {"on a hop in which": "an atom of Ta moves 3.03 Å", "that atom's nearest atoms' distances, Å": {"Ta": [2.7, 2.79, 2.79, 3.31, 3.35, 3.4, 3.48], "C": [2.71, 2.82, 2.91, 3.0], "Al": [2.78]}, "guest's nearest atoms' distances, Å": {"C": [2.1, 2.23, 2.26]}, "guest's moment, μB": 0.0, "relaxation volume, Å³": -5.6, "atoms around the guest (x y z from it, Å)": "C -1.44 -0.87 1.27; C 1.69 -0.83 1.19; C 0.13 1.86 1.26; Ta 2.40 0.47 -1.32; Ta -2.95 0.04 0.00; Ta -1.35 0.97 -2.45; Ta -1.39 -2.63 0.01; Ta 0.19 -1.74 -2.42; Ta -1.39 0.94 2.50; Ta 0.14 -1.73 2.50; Ta -1.39 2.71 0.01; Ta 1.71 -2.54 -0.01; Ta 1.70 0.91 2.40; Ta 1.65 2.79 0.03"}, "path": {"about": "Energies here are r²SCAN's with the quicker settings, over form A, which is the lowest with the final ones. These hops can be repeated without end, and each round advances the guest by 1.56 Å along [1 1 0] on average.", "forms": {"A": {"energy, eV": 0.0, "form": "The guest is on a site of Ta, 0.09 Å from its centre. Empty site: Ta (3.1 Å from the guest)."}, "B": {"energy, eV": 0.59, "form": "The guest is on a site of Ta, 0.07 Å from its centre. Empty site: Ta (3.1 Å from the guest)."}}, "hops": [{"from": "A", "to": "B", "in which": "an atom of Ta moves 3.03 Å", "top, eV": 3.4}, {"from": "B", "to": "B", "in which": "the guest moves 3.15 Å", "top, eV": 1.66}, {"from": "B", "to": "A", "in which": "an atom of Ta moves 3.03 Å", "top, eV": 3.4}, {"from": "A", "to": "A", "in which": "the guest moves 3.08 Å", "top, eV": 0.99}]}, "run_times": ["r²SCAN relaxation of the perfect supercell, in our DFT code (108 atoms): 64 s on 16 vCPUs (AMD EPYC).", "r²SCAN single points at the full cutoff, on the fine mesh with a search for lower electronic states, and on the coarse mesh, in our DFT code, 3 runs (107 to 108 atoms): 641 to 781 s each on 16 vCPUs (AMD EPYC).", "single points in PBEsol, RPBE, optB86b-vdW, in our DFT code, 3 runs (107 to 108 atoms): 102 to 146 s each on 8 vCPUs (AMD EPYC).", "relaxations of a reference crystal or molecule in each functional, in our DFT code, 8 runs (1 to 8 atoms): 4 to 23 s each on 8 vCPUs (AMD EPYC, Intel Xeon).", "a search for forms and paths with the learned potential PET-OMat-S 1.0, which only proposes structures (107 atoms): 497 s on 8 vCPUs (Intel Xeon).", "a stretch of the search for the lowest path, which is many r²SCAN relaxations and elastic bands, in our DFT code, 2 runs (107 atoms): 582 to 2,776 s each on 16 vCPUs (AMD EPYC).", "a search for forms and paths with the learned potential PET-MAD-S 1.6, which only proposes structures (107 atoms): 778 s on 8 vCPUs (Intel Xeon).", "a stretch of the search for the lowest path, which is many r²SCAN relaxations and elastic bands, in our DFT code (107 atoms): 221 s on one H100.", "r²SCAN single points at the full cutoff, on the fine mesh with a search for lower electronic states, and on the coarse mesh, in our DFT code, 4 runs (107 atoms): 29 to 33 s each on one H100.", "single points in PBEsol, RPBE, optB86b-vdW, in our DFT code (107 atoms): 30 s on one H100.", "single points in HSE06, in our DFT code (107 atoms): 50 s on one H100.", "a search for single sites' forms with the learned potential PET-OMat-S 1.0, which only proposes structures, 2 runs (107 to 108 atoms): 62 to 214 s each on 4 vCPUs (AMD EPYC, Intel Xeon).", "r²SCAN relaxations of one site, in our DFT code, 2 runs (107 to 108 atoms): 93 to 220 s each on 8 vCPUs (AMD EPYC)."]}